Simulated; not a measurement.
{"formula": "Sb2Te", "space_group": "P-3m1", "property": "pair of antisites", "of": {"defect": "Sb and Te on each other's sites", "charge": 0}, "method": {"name": "r²SCAN+rVV10 supercell, relaxed in a fixed cell", "program": "dft", "known_error": "It wasn't checked against measurement; in seven tests a larger cell changed it by up to 0.34 eV, and may change it by more where the two atoms aren't neighbours or leave their sites."}, "notes": ["Two nearby atoms of unlike elements, from among Sb and Te, were exchanged in a supercell of 63 atoms that repeats every 11.4 Å, and all atoms were relaxed in the fixed cell.", "An element's sites are numbered in the order in which the structure lists them.", "The values leave out spin–orbit coupling."], "caution": "The crystal's structure or ground state is in some doubt; see the notes after the results.", "values": {"energy_to_exchange_two_nearby_atoms_eV": 0.21}, "structure": {"cell": {"a": 4.31, "c": 17.787}, "sites": [["Sb", "2c", 0, 0, 0.3489], ["Sb", "2d", "1/3", "2/3", 0.11], ["Sb", "2d", "1/3", "2/3", 0.4343], ["Te", "1a", 0, 0, 0], ["Te", "2d", "1/3", "2/3", 0.7948]], "relaxed_in": "r²SCAN+rVV10", "starting_structure": "a calculated one from the Materials Project"}, "ground_state": {"method": "r²SCAN+rVV10", "program": "dft", "energy_above_hull_meV_per_atom": 6, "magnetic_order": "none"}, "notes_on_the_results": {"notes": ["The cheapest pair is Sb1–Te2 (3.57 Å), whose exchange takes 0.21 eV.", "The mean distance to the atoms that were nearest to each site goes from 2.92 to 2.97 Å with Te on Sb1's site (3 Sb) and from 3.01 to 2.93 Å with Sb on Te2's site (3 Sb).", "The swap is set against the supercell relaxed without it, which lies 0.02 eV above the undistorted crystal. A learned potential (PET-OMat) gave DFT its first guesses, and found no other low minimum by pushing the atoms around this pair, leaving aside any in which it goes back. Also relaxed: Sb3–Te2 (4.78 Å), 0.07 eV higher; Sb1–Te1 (6.21 Å), 0.21 eV higher; Sb2–Te2 (3.01 Å), 0.54 eV higher; Sb2–Te1 (3.17 Å), 0.86 eV higher.", "The remaining notes are on the crystal's structure and ground state.", "The ground state's bands, in r²SCAN+rVV10, touch or overlap only slightly, and that functional can close a real gap."]}, "run_times": {"this_property": ["The learned potential PET-OMat, relaxations of a supercell with an antisite pair (63 atoms, 5 defect positions): 23 s on 16 vCPUs (Intel Xeon).", "r²SCAN+rVV10 relaxation in a fixed cell, 6 runs (63 atoms, 9 k-points): from 49 s (5 steps) to 3.5 min (13 steps) on 16 vCPUs (AMD EPYC), summing to 12 min.", "r²SCAN+rVV10 single point, 13 runs (63 atoms): from 49 s to 1.8 min (both of those: 9 k-points, spin-polarised) on 16 vCPUs (AMD EPYC), summing to 19 min.", "r²SCAN+rVV10 single point, 2 runs (9 atoms): 7 s (63 k-points) and 12 s (168 k-points) on 4 vCPUs (AMD EPYC).", "Together these used 8.1 vCPU-hours.", "Its runs, timed or not, include those on the perfect crystal."]}}